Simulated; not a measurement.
{"formula": "GaAlAs2", "space_group": "P-4m2", "property": "a dopant's or impurity's charge states, levels and formation energy", "of": {"defect": "Ta on Al's site"}, "series": ["Guests on Al's site in GaAlAs2 (P-4m2)", "Ta on Al's site in different crystals"], "results": {"r²SCAN": {"method": {"name": "r²SCAN supercell at one k-point, searched from several starting structures in PBEsol, corrected for its size, and set against HSE06's band edges, with the energies of the states that are stable or nearly so from a larger supercell of 96 atoms at four k-points", "program": "VASP 6.6.1 for the supercells and the alignment of the band edges, and our DFT code for the host's permittivities, gap in HSE06 and competing phases, with our own scripts for the search, the relaxations and the size correction", "known_error": "As it's run here, against 33 measured levels of 4d and 5d metals on a site (21 in Si or Ge), this method was 0.18 eV off on average, or 14% of the gap (35% at worst), and mostly too high, where guessing mid-gap is 26% off. Any that it didn't find in the gap (5) count as at its edge. That passed our mark. The tests of the method as it's run here weren't blind: the calculation, and our rules for which values count, were refined after results on those cases had been seen, though nothing was fitted to them. Formation energies were checked only for 8 interstitial 3d metals in Si, and were 0.43 eV (16%) from measured ones on average, and mostly too low.", "formation_energies": "They are VASP's, all raised by 0.01 eV, which is our DFT code's difference from it on single points at a charge of 0, each with its own elements. That is because VASP's PAW files here are lighter."}, "values": {"host_band_gap_in_HSE06_eV": 1.85, "stable_charges": [2, 1, 0], "transition_levels": [{"charges": "+2/+1", "above_valence_band_eV": 0.35, "below_conduction_band_eV": 1.5}, {"charges": "+1/0", "above_valence_band_eV": 0.84, "below_conduction_band_eV": 1.01}], "formation_energy_with_fermi_level_at_valence_band_top_eV": {"+2": 1.48, "+1": 1.83, "0": 2.67, "-1": 4.7, "-2": 7.14}, "formation_energy_with_fermi_level_in_mid_gap_eV": 2.67, "growth_for_these_energies": {"favours_the_defect": "most", "chemical_potentials_from_elements_at_0_K_eV": {"Ta": -0.93, "Al": -0.91}, "in_equilibrium_with": ["solid AlAs from the Materials Project", "solid TaAs from the Materials Project"]}, "unpaired_electrons": {"+2": 0, "+1": 1, "0": 2}, "capture_of_a_carrier": {"check_of_the_relaxation_energy": {"method": "r²SCAN in VASP, on its own structures, corrected for each cell's size", "in_the_first_supercell_at_one_k_point_eV": 0.1, "in_96_atoms_with_four_k_points_eV": 0.1}, "charge_before": 1, "captures": "electron", "zero_phonon_line_eV": 1.01, "relaxation_energy_eV": 0.1, "mean_phonon_energy_meV": null, "huang_rhys_factor": null, "classical_barrier_to_nonradiative_capture_eV": null, "emission_peak_if_radiative_eV": 0.91, "emission_width_at_300_K_eV": 0.17}}, "bader_charges": {"method": "Bader's partition of r²SCAN's density in our DFT code, on VASP's structures and spins, in units of e. They are usually much smaller than formal charges.", "by_the_cell's_charge": {"+2": {"guest": 1.59, "atom_that_it_replaces": 2.11, "nearest_neighbours": [{"element": "As", "count": 4, "mean_charge": -1.15, "in_the_perfect_crystal": -1.45}]}, "+1": {"guest": 1.46, "atom_that_it_replaces": 2.11, "nearest_neighbours": [{"element": "As", "count": 4, "mean_charge": -1.19, "in_the_perfect_crystal": -1.45}]}, "0": {"guest": 1.3, "atom_that_it_replaces": 2.11, "nearest_neighbours": [{"element": "As", "count": 4, "mean_charge": -1.23, "in_the_perfect_crystal": -1.45}]}}}, "second_code": {"method": "Our DFT code repeated the stable states in r²SCAN as single points on VASP's structures and spins, with its own PAW files and its own energies of the elements. It then searched each for a lower electronic state, with the spin free and the atoms held. The structures, the band edges, any change in a larger supercell and any hydrogen-like estimate are taken from the first calculation, so those aren't checked.", "levels_above_valence_band": {"(+2/+1)": {"VASP_eV": 0.35, "dft_eV": 0.35, "difference_as_percent_of_the_gap": -0.1}, "(+1/0)": {"VASP_eV": 0.84, "dft_eV": 0.84, "difference_as_percent_of_the_gap": -0.3}}, "formation_energy_from_the_elements_in_mid_gap": {"VASP_eV": 2.65, "dft_eV": 2.66, "difference_as_percent": 0.2}, "search_by_charge": {"+2": "It found no state more than 0.05 eV lower.", "+1": "It found no state more than 0.05 eV lower.", "0": "It found no state more than 0.05 eV lower."}}, "g0w0": {"method": "Our DFT code ran G₀W₀ from r²SCAN, without spin–orbit coupling, on the host's own cell, with a k-mesh of 4×4×3, and on the defect's closed shells, with the supercell's 48 sites and one k-point. A closed shell's quasiparticle gives the level with the atoms held, and our own code corrects that for the cell's size, taking its charge as a point. VASP's energy of the relaxation that follows is added where an electron leaves, and subtracted where one arrives. A level that takes several electrons at once is the mean of its steps. These levels weren't converged in the cell's size or checked against measurements, and a d or f level can depend strongly on the functional from which G₀W₀ starts.", "host's_gap_eV": 2.04, "levels": {"(+2/+1)": {"r²SCAN's_level_as_percent_of_HSE06's_gap": 19, "G₀W₀'s_level_above_its_valence_band_eV": 0.49, "as_percent_of_its_gap": 24, "steps": [{"from_charge": 2, "to_charge": 1, "G₀W₀'s_level_with_the_atoms_held_eV": 0.6, "r²SCAN's_relaxation_energy_eV": 0.1, "change_in_a_larger_supercell_eV": -0.01}]}}}}, "HSE06": {"method": {"name": "HSE06 supercell at one k-point, with the atoms relaxed from where r²SCAN left them after a search in PBEsol, and corrected for its size, with r²SCAN's changes of energy in a larger supercell of 96 atoms at four k-points", "program": "Our DFT code, after the semilocal runs in VASP 6.6.1, with our own scripts for the search, the relaxations and the size correction", "known_error": "As it's run here, against 33 measured levels of 4d and 5d metals on a site (21 in Si or Ge), this method was 0.12 eV off on average, or 10% of the gap (32% at worst), and mostly too high, where guessing mid-gap is 26% off. Any that it didn't find in the gap (6) count as at its edge. That passed our mark. The tests of the method as it's run here weren't blind: the calculation, and our rules for which values count, were refined after results on those cases had been seen, though nothing was fitted to them."}, "values": {"host_band_gap_eV": 1.85, "stable_charges": [2, 1, 0], "transition_levels": [{"charges": "+2/+1", "above_valence_band_eV": 0.28, "below_conduction_band_eV": 1.57}, {"charges": "+1/0", "above_valence_band_eV": 0.83, "below_conduction_band_eV": 1.02}], "capture_of_a_carrier": {"check_of_the_relaxation_energy": {"method": "r²SCAN in VASP, on its own structures, corrected for each cell's size", "in_the_first_supercell_at_one_k_point_eV": 0.1, "in_96_atoms_with_four_k_points_eV": 0.1}, "charge_before": 1, "captures": "electron", "zero_phonon_line_eV": 1.02, "relaxation_energy_eV": 0.11, "mean_phonon_energy_meV": null, "huang_rhys_factor": null, "classical_barrier_to_nonradiative_capture_eV": null, "emission_peak_if_radiative_eV": 0.91, "emission_width_at_300_K_eV": 0.17}}}, "DD-RSH-CAM": {"method": {"name": "DD-RSH-CAM supercell at one k-point, with the atoms relaxed from where r²SCAN left them after a search in PBEsol, and corrected for its size, with r²SCAN's changes of energy in a larger supercell of 96 atoms at four k-points", "program": "Our DFT code, after the semilocal runs in VASP 6.6.1, with our own scripts for the search, the relaxations and the size correction", "known_error": "As it's run here, against 31 measured levels of 4d and 5d metals on a site (21 in Si or Ge), this method was 0.17 eV off on average, or 13% of the gap (32% at worst), and mostly too high, where guessing mid-gap is 25% off. Any that it didn't find in the gap (6) count as at its edge. That passed our mark. It gave no value for 2 more. The tests of the method as it's run here weren't blind: the calculation, and our rules for which values count, were refined after results on those cases had been seen, though nothing was fitted to them."}, "values": {"host_band_gap_eV": 2.01, "stable_charges": [2, 1, 0], "transition_levels": [{"charges": "+2/+1", "above_valence_band_eV": 0.32, "below_conduction_band_eV": 1.69}, {"charges": "+1/0", "above_valence_band_eV": 0.83, "below_conduction_band_eV": 1.18}], "capture_of_a_carrier": {"check_of_the_relaxation_energy": {"method": "r²SCAN in VASP, on its own structures, corrected for each cell's size", "in_the_first_supercell_at_one_k_point_eV": 0.1, "in_96_atoms_with_four_k_points_eV": 0.1}, "charge_before": 1, "captures": "electron", "zero_phonon_line_eV": 1.18, "relaxation_energy_eV": 0.11, "mean_phonon_energy_meV": null, "huang_rhys_factor": null, "classical_barrier_to_nonradiative_capture_eV": null, "emission_peak_if_radiative_eV": 1.08, "emission_width_at_300_K_eV": 0.17}}}}, "agreement": "The functionals r²SCAN, HSE06 and DD-RSH-CAM agree that this defect can turn positive (a donor level), and that it is stable at a charge of +2, +1 and 0. A level counts here however deep it is, and needn't dope the crystal. Of the levels that can be compared, (+2/+1) differs most: r²SCAN, HSE06 and DD-RSH-CAM put it 19%, 15% and 16% of the way up their gaps, and differ by 4% of the gap. These results aren't independent: the hybrids start from r²SCAN's structures and spins, or from each other's, and try no other charge, and r²SCAN takes HSE06's band edges.", "formation_energy_from_the_elements_in_mid_gap": {"about": "The guest comes from its element at 0 K, and any atom that it replaces returns to its own, so no compound limits their chemical potentials. The Fermi level is in the middle of HSE06's gap, and each method has its own lowest charge there. The elements have r²SCAN's structures and magnetic orders in each method, but for weak moments and moves worth under 0.05 eV, and any change that r²SCAN found in a larger supercell is added in each. Unless it's noted otherwise, the r²SCAN and rev-vdW-DF2 values are VASP's, shifted by our DFT code's difference from it on single points in r²SCAN. The HSE06 value comes from the same code and supercells as its levels, with no dispersion forces. The rev-vdW-DF2 value comes from single points in VASP on r²SCAN's structures and spins, at each charge within 0.5 eV of the lowest in r²SCAN. HSE06's and rev-vdW-DF2's formation energies haven't been checked against measurements. The charge in mid-gap is 0 in r²SCAN, 0 in HSE06, +1 in rev-vdW-DF2. HSE06's value rests on elemental Ta, and a hybrid is poorly suited to a metal with partly filled d bands.", "r²SCAN": {"program": "VASP, shifted towards our DFT code", "charge": 0, "energy_eV": 2.66}, "HSE06": {"program": "our DFT code", "charge": 0, "energy_eV": 2.73, "by_charge_with_fermi_level_at_valence_band_top_eV": {"+2": 1.62, "+1": 1.9, "0": 2.73}}, "rev-vdW-DF2": {"program": "VASP, shifted towards our DFT code", "charge": 1, "energy_eV": 2.96}, "agreement": {"on_the_sign": "they agree", "spread_eV": 0.3, "spread_as_percent_of_the_mean_size": 11}}, "explaining_quantities": {"about": "These are for the first supercell, and the charges that came out stable, except those whose energy is only an estimate. Each functional relaxes from the last one's structure, and stops once it's predicted to gain under 8 meV more (16 in r²SCAN, after its first step), so distances may be a few hundredths of an Å off its own minimum, or still the last one's. One k-point can split bonds that should be equal, by as much as 6% for a soft centre in a narrow gap, and so a splitting of that size doesn't show a real distortion. A guest's move off its site may be false too. Orbitals are Kohn–Sham ones at the supercell's one k-point, which misses the band edges, and count from that functional's own valence-band top with no correction for the cell's charge, so they aren't transition levels. The nearest atoms needn't all be bonded.", "host_band_edges_on_r²SCAN's_structure_with_the_mean_potentials_aligned": {"r²SCAN": {"valence_band_top_eV": 0.0, "conduction_band_bottom_eV": 1.45}, "HSE06": {"valence_band_top_eV": -0.2, "conduction_band_bottom_eV": 1.65}}, "host_static_permittivity_in_r²SCAN_principal_values": [11.8, 11.8, 11.8], "r²SCAN": {"moments_and_shares": "within VASP's atomic spheres", "nearest_atoms_of_the_replaced_atom_Å": {"As": [2.45, 2.45, 2.46, 2.45]}, "by_charge": {"+2": {"no_atom_moved_in_this_functional": true, "nearest_atoms_Å": {"As": [2.47, 2.47, 2.48, 2.48]}, "guest_off_its_site_Å": 0.03, "largest_move_of_a_host_atom_Å": 0.08, "the_cell's_moment_μB": 0, "highest_filled_orbital": {"eV": -0.35, "percent_on_the_guest": 4}, "lowest_empty_orbital": {"eV": 0.7, "percent_on_the_guest": 63}}, "+1": {"nearest_atoms_Å": {"As": [2.51, 2.51, 2.51, 2.51]}, "guest_off_its_site_Å": 0.02, "largest_move_of_a_host_atom_Å": 0.08, "the_cell's_moment_μB": 1, "moment_on_the_guest_μB": 0.62, "highest_filled_orbital": {"eV": 0.4, "percent_on_the_guest": 63}, "lowest_empty_orbital": {"eV": 0.87, "percent_on_the_guest": 71}}, "0": {"nearest_atoms_Å": {"As": [2.53, 2.53, 2.53, 2.53]}, "guest_off_its_site_Å": 0.02, "largest_move_of_a_host_atom_Å": 0.09, "the_cell's_moment_μB": 2, "moment_on_the_guest_μB": 1.16, "highest_filled_orbital": {"eV": 0.7, "percent_on_the_guest": 71}, "lowest_empty_orbital": {"eV": 1.82, "percent_on_the_guest": 42}}}}, "HSE06": {"moments_and_shares": "Hirshfeld's and Voronoi's, in our DFT code", "nearest_atoms_of_the_replaced_atom_Å": {"As": [2.45, 2.45, 2.46, 2.45]}, "by_charge": {"+2": {"nearest_atoms_Å": {"As": [2.48, 2.49, 2.49, 2.49]}, "guest_off_its_site_Å": 0.02, "largest_move_of_a_host_atom_Å": 0.09, "the_cell's_moment_μB": 0, "highest_filled_orbital": {"eV": -0.39, "percent_on_the_guest": 3}, "lowest_empty_orbital": {"eV": 1.11, "percent_on_the_guest": 47}}, "+1": {"nearest_atoms_Å": {"As": [2.5, 2.5, 2.5, 2.5]}, "guest_off_its_site_Å": 0.02, "largest_move_of_a_host_atom_Å": 0.07, "the_cell's_moment_μB": 1, "moment_on_the_guest_μB": 0.73, "highest_filled_orbital": {"eV": 0.28, "percent_on_the_guest": 45}, "lowest_empty_orbital": {"eV": 1.34, "percent_on_the_guest": 51}}, "0": {"nearest_atoms_Å": {"As": [2.51, 2.51, 2.52, 2.52]}, "guest_off_its_site_Å": 0.02, "largest_move_of_a_host_atom_Å": 0.08, "the_cell's_moment_μB": 2, "moment_on_the_guest_μB": 1.39, "highest_filled_orbital": {"eV": 0.61, "percent_on_the_guest": 52}, "lowest_empty_orbital": {"eV": 2.21, "percent_on_the_guest": 26}}}}, "DD-RSH-CAM": {"moments_and_shares": "Hirshfeld's and Voronoi's, in our DFT code", "nearest_atoms_of_the_replaced_atom_Å": {"As": [2.45, 2.45, 2.45, 2.45]}, "by_charge": {"+2": {"nearest_atoms_Å": {"As": [2.48, 2.49, 2.49, 2.49]}, "guest_off_its_site_Å": 0.03, "largest_move_of_a_host_atom_Å": 0.09, "the_cell's_moment_μB": 0, "highest_filled_orbital": {"eV": -0.39, "percent_on_the_guest": 3}, "lowest_empty_orbital": {"eV": 1.22, "percent_on_the_guest": 47}}, "+1": {"nearest_atoms_Å": {"As": [2.5, 2.5, 2.5, 2.5]}, "guest_off_its_site_Å": 0.03, "largest_move_of_a_host_atom_Å": 0.08, "the_cell's_moment_μB": 1, "moment_on_the_guest_μB": 0.74, "highest_filled_orbital": {"eV": 0.24, "percent_on_the_guest": 44}, "lowest_empty_orbital": {"eV": 1.41, "percent_on_the_guest": 50}}, "0": {"nearest_atoms_Å": {"As": [2.52, 2.52, 2.52, 2.52]}, "guest_off_its_site_Å": 0.01, "largest_move_of_a_host_atom_Å": 0.08, "the_cell's_moment_μB": 2, "moment_on_the_guest_μB": 1.41, "highest_filled_orbital": {"eV": 0.54, "percent_on_the_guest": 51}, "lowest_empty_orbital": {"eV": 2.29, "percent_on_the_guest": 25}}}}}, "structure": {"host": {"relaxed_in": "r²SCAN", "relaxed_by": "our DFT code", "cell": {"a": 4.014, "c": 5.669}, "sites": [["Ga", "1a", 0, 0, 0], ["Al", "1c", 0.5, 0.5, 0.5], ["As", "2g", 0, 0.5, 0.2507]], "starting_structure": "an ordered model of a disordered alloy, made by putting other elements into a structure from the Materials Project or the Crystallography Open Database and relaxing it with the learned potential PET-OMat"}, "defect_in_r²SCAN": {"supercell_vectors_Å": [[-4.014, -8.028, -5.669], [4.014, -8.028, 5.669], [-8.028, 4.014, 5.669]], "the_16_nearest_atoms_from_the_guest_by_charge_Å": {"+2": [["As", 2.0, -0.01, -1.45], ["As", 0.01, -2.04, 1.39], ["As", -2.01, -0.01, -1.45], ["As", 0.02, 2.04, 1.4], ["Ga", -2.06, 2.0, 2.84], ["Al", 4.04, -0.02, 0.01], ["Al", -4.04, -0.01, 0.0], ["Ga", 2.08, -2.0, 2.83], ["Ga", 2.09, 1.99, 2.84], ["Al", 0.03, 4.05, -0.08], ["Ga", -2.07, -2.02, 2.84], ["Al", 0.02, -4.06, -0.08], ["Ga", -1.98, 2.06, -2.9], ["Ga", -1.98, -2.07, -2.91], ["Ga", 2.02, 2.06, -2.91], ["Ga", 2.0, -2.08, -2.9]], "+1": [["As", -2.03, 0.0, -1.48], ["As", 2.02, -0.03, -1.5], ["As", 0.01, -2.05, 1.45], ["As", -0.01, 2.05, 1.45], ["Al", 4.01, -0.01, 0.01], ["Al", 0.02, 4.02, -0.04], ["Al", -4.03, -0.02, -0.01], ["Al", 0.0, -4.03, -0.05], ["Ga", 2.05, 2.01, 2.85], ["Ga", -2.05, -2.02, 2.85], ["Ga", -2.06, 2.01, 2.86], ["Ga", 2.06, -2.02, 2.85], ["Ga", 2.01, 2.04, -2.9], ["Ga", -2.01, -2.06, -2.89], ["Ga", -2.0, 2.05, -2.9], ["Ga", 2.0, -2.07, -2.9]], "0": [["As", 0.01, 2.07, 1.45], ["As", -2.06, -0.01, -1.47], ["As", 2.06, -0.01, -1.47], ["As", 0.01, -2.07, 1.45], ["Al", 0.01, 4.03, -0.03], ["Al", 0.01, -4.03, -0.02], ["Al", -4.03, -0.01, -0.02], ["Al", 4.03, 0.0, 0.0], ["Ga", -2.02, 2.02, 2.85], ["Ga", -2.02, -2.02, 2.85], ["Ga", 2.04, 2.02, 2.85], ["Ga", 2.03, -2.03, 2.85], ["Ga", -2.01, 2.02, -2.88], ["Ga", 2.03, 2.01, -2.88], ["Ga", -2.01, -2.03, -2.88], ["Ga", 2.02, -2.03, -2.87]]}}}, "notes": {"on all the methods": ["Charges from +2 to −4 were calculated, in a supercell of 48 atoms whose images lie 10.6 Å apart. There, at one mean-value k-point, away from Γ, VASP relaxed 51 defect structures with PBEsol, and then, with r²SCAN, the best at each charge that the defect held. A relaxation stops, often at its first step in the second functional, once it is predicted to gain under 4 meV more in the first or 8 meV in the second (16 after its first step), and that gain is counted. One that runs out of steps may have up to 50 meV left. The size correction (after Kumagai and Oba) uses a static permittivity of 11.8. Of the structures in PBEsol, 16 began from random distortions, at charges of +2, +1, 0 and −1. Where PBEsol left other forms near the best there, the lowest few were relaxed in r²SCAN too. Last, two in PBEsol began from the best structure of a nearby charge. That stage found no clearly lower state that is counted.", "Only the nearest neighbours are listed, so longer bonds may be left out.", "Every value leaves out spin–orbit coupling, which in r²SCAN narrows the host's gap by 0.10 eV (7%). It is strong in the 5d shell of Ta, so any level or spin that involves that shell is less sure.", "The host was relaxed with its symmetry kept. On a coarser k-mesh that both codes took, VASP's gap with the supercell's PAW files differs from our DFT code's in HSE06 by −0.003 eV (−0.2%), and in DD-RSH-CAM by −0.003 eV (−0.2%).", "DD-RSH-CAM's share of exact exchange comes from the electronic permittivity in r²SCAN, and wasn't made self-consistent. Fitted to the screening in the random-phase approximation on r²SCAN's bands, its inverse range is 1.20 Å⁻¹.", "The search can still miss a lower structure. In 91 settled defects of a random sample, twelve further random starting structures at each charge that they held lowered the least energy at some Fermi level by over 0.1 eV in 11, in r²SCAN's first supercell. The median of those falls was 0.4 eV (17% of the gap), and the largest 1.9 eV. Counting unstable charges too, 27 of 424 states fell by over 0.1 eV. This record's values include no such further random structures.", "To scale any error here, 0.1 eV is 5.4% of this crystal's gap in HSE06. The tests and other runs of ours that the methods' notes cite mostly used earlier builds of the programs."], "on r²SCAN": ["Aligned by the mean electrostatic potential, HSE06's valence-band top lies 0.20 eV below r²SCAN's, and its conduction-band bottom 0.19 eV above r²SCAN's, whose gap is 1.45 eV with the supercell's settings. Unless it is said below, a deep level stays put while those edges move, so its depth changes by that edge's shift.", "With r²SCAN, VASP also relaxed the states that are stable or nearly so in a larger supercell, of 96 atoms whose images lie 13.9 Å apart, and corrected them likewise. That changed their energies by +0.08 eV at +2, +0.07 eV at +1, +0.08 eV at 0 and +0.06 eV at −1. In that cell they and the perfect crystal were last relaxed with four k-points in place of one, which by itself changed their energies by up to 0.13 eV. The results include those changes, while the structures and the relaxation that follows a capture are the first cell's. Any other charge takes the change of the nearest one that was repeated. Counting from the valence-band top, the first cell alone gave (+2/+1) at 0.36 eV; (+1/0) at 0.83 eV.", "No negative state was found to be stable in the gap (though the crossing (0/−1) lies only 0.18 eV inside the conduction band).", "At a charge of +2, it has 4 As at 2.47 Å, where Al had 4 As at 2.45 Å. At a charge of +1, with one unpaired electron and 76% of the atoms' spin on one Ta, it has 4 As at 2.51 Å, where Al had 4 As at 2.45 Å. At a charge of 0, with two unpaired electrons and 77% of the atoms' spin on one Ta, it has 4 As at 2.53 Å, where Al had 4 As at 2.45 Å.", "These energies put the crystal 4 meV per atom above its competing phases of other formulas, which is within the functional's error, so it is taken as level with them, which narrows the chemical potentials' range or fixes them.", "At a charge of +1 the defect can capture an electron from the conduction-band bottom, which frees 1.01 eV. The atoms then move, by 1.2 amu^½ Å in mass-weighted distance, and give 0.10 eV to phonons, so the emission peaks at 0.91 eV. Of that relaxation, 0.03 eV is the correction for the cell's size, mostly for the ions' polarisation beyond it. The motion and its forces are only those within the cell. They relax too little within the cell for the phonons' energy to be told from noise, but by a classical estimate the band is 0.17 eV wide at half its height at 300 K. As it came, that energy is 31 meV, for a Huang–Rhys factor of 3.1, which is only for information. The two states' parabolas cross 2.1 eV up, which is the classical barrier to capture without light. Any error in HSE06's gap passes into these energies. This isn't the light of a transition within Ta's own d or f shells, which wasn't calculated. With so little relaxation the barrier can't be told from noise either. In our tests of an earlier version of this method in GaN, emission peaks were 0.15 to 0.9 eV too low, or 4 to 26% of its gap.", "Where Ta has a partly filled d or f shell, its levels are less sure, since r²SCAN misplaces such a shell.", "With the Fermi level at the valence-band top, the formation energy is 9.30 eV at a charge of −3 and 11.75 eV at −4. By these runs those charges are never stable, and in a larger cell the defect may not keep them.", "The chemical potentials rest on energies at 0 K in r²SCAN, by our DFT code, of the elements, the host and any competing phases, each relaxed within its symmetry and searched for lower magnetic states in small cells. Those phases were picked from lists of known and predicted crystals by earlier calculations and learned potentials' estimates, so one may have been missed. Unmeasured cells that seem to be only the host with a little of the guest weren't counted.", "The formation energy depends only on the difference between the two chemical potentials, and other pairs may give the same."], "on HSE06": ["Our DFT code then relaxed the perfect cell and eight of the defect's structures in HSE06, on the same lattice. The perfect cell's atoms hardly moved. The valence-band top and the gap of 1.85 eV are HSE06's by our DFT code for the crystal's own cell, whose atoms were relaxed likewise, but on a k-mesh and with its symmetry kept. That hardly changed the gap.", "At each structure's end our DFT code searched for a lower electronic state, with the net spin free. The atoms were held in that search, so it can miss a state that is lower only once they have moved. For the states that count it found none more than 0.03 eV lower.", "With r²SCAN, VASP also relaxed the states that are stable or nearly so in a larger supercell, of 96 atoms whose images lie 13.9 Å apart, and corrected them likewise. That changed their energies by +0.08 eV at +2, +0.07 eV at +1, +0.08 eV at 0 and +0.06 eV at −1. In that cell they and the perfect crystal were last relaxed with four k-points in place of one, which by itself changed their energies by up to 0.13 eV. HSE06 wasn't run in that cell, and its energies at those charges are given the same changes. Any other charge takes the change of the nearest one that was repeated.", "As the Fermi level rises through the gap, the defect's charge goes from +2 to +1, then 0. (+2/+1) lies 0.28 eV above the valence-band top and 1.57 eV below the conduction-band bottom. (+1/0) lies 0.83 eV above the valence-band top and 1.02 eV below the conduction-band bottom. No negative state was found to be stable in the gap (though the crossing (0/−1) lies only 0.26 eV inside the conduction band).", "Counting from the valence-band top, the study from r²SCAN's energies, in the same gap, has (+2/+1) at 0.35 eV; (+1/0) at 0.84 eV.", "At a charge of +2, it has 4 As at 2.49 Å, where Al had 4 As at 2.45 Å. At a charge of +1, with one unpaired electron and 73% of the atoms' spin on one Ta, it has 4 As at 2.50 Å, where Al had 4 As at 2.45 Å. At a charge of 0, with two unpaired electrons and 70% of the atoms' spin on one Ta, it has 4 As at 2.52 Å, where Al had 4 As at 2.45 Å.", "The defect's own relaxation in HSE06 gained 0.01 eV at +2, 0.00 eV at +1, 0.00 eV at 0, 0.00 eV at −1, 0.01 eV at −2, 0.01 eV at −3 and 0.01 eV at −4.", "At a charge of +1 the defect can capture an electron from the conduction-band bottom, which frees 1.02 eV. The atoms then move, by 1.3 amu^½ Å in mass-weighted distance, and give 0.11 eV to phonons, so the emission peaks at 0.91 eV. Of that relaxation, 0.03 eV is the correction for the cell's size, mostly for the ions' polarisation beyond it. The motion and its forces are only those within the cell. They relax too little within the cell for the phonons' energy to be told from noise, but by a classical estimate the band is 0.17 eV wide at half its height at 300 K. As it came, that energy is 31 meV, for a Huang–Rhys factor of 3.4, which is only for information. The two states' parabolas cross 2.0 eV up, which is the classical barrier to capture without light. Any error in HSE06's gap passes into these energies. This isn't the light of a transition within Ta's own d or f shells, which wasn't calculated. With so little relaxation the barrier can't be told from noise either. This hybrid's light, as it's calculated here, wasn't checked against measurement.", "Where Ta has a partly filled d or f shell, its levels are less sure, since its starting structures and spins come from semilocal functionals, and a hybrid too can misplace such a shell. That near the valence-band top, and at so high a charge, (+2/+1) may not lie in the gap at all, given the error of the correction for the cell's size."], "on DD-RSH-CAM": ["Our DFT code then relaxed the perfect cell and eight of the defect's structures in DD-RSH-CAM, on the same lattice. The perfect cell's atoms moved by up to 0.01 Å, which gained 0.01 eV, and the defect's structures were given the same moves beforehand. The valence-band top and the gap of 2.01 eV are DD-RSH-CAM's by our DFT code for the crystal's own cell, whose atoms were relaxed likewise, but on a k-mesh and with its symmetry kept. That narrowed the gap by 0.01 eV. DD-RSH-CAM's share of exact exchange falls from 100% at short range to 10% at long range, which is the inverse of the crystal's electronic permittivity, and is half way between at 0.4 Å.", "At each structure's end our DFT code searched for a lower electronic state, with the net spin free. The atoms were held in that search, so it can miss a state that is lower only once they have moved. For the states that count it found none more than 0.03 eV lower.", "With r²SCAN, VASP also relaxed the states that are stable or nearly so in a larger supercell, of 96 atoms whose images lie 13.9 Å apart, and corrected them likewise. That changed their energies by +0.08 eV at +2, +0.07 eV at +1, +0.08 eV at 0 and +0.06 eV at −1. In that cell they and the perfect crystal were last relaxed with four k-points in place of one, which by itself changed their energies by up to 0.13 eV. DD-RSH-CAM wasn't run in that cell, and its energies at those charges are given the same changes. Any other charge takes the change of the nearest one that was repeated.", "As the Fermi level rises through the gap, the defect's charge goes from +2 to +1, then 0. (+2/+1) lies 0.32 eV above the valence-band top and 1.69 eV below the conduction-band bottom. (+1/0) lies 0.83 eV above the valence-band top and 1.18 eV below the conduction-band bottom. No negative state was found to be stable in the gap (though the crossing (0/−1) lies only 0.14 eV inside the conduction band).", "Counting from the valence-band top, the study from r²SCAN's energies, in HSE06's gap of 1.8 eV, has (+2/+1) at 0.35 eV; (+1/0) at 0.84 eV. That puts (+2/+1) 1.50 eV and (+1/0) 1.01 eV below HSE06's conduction-band bottom.", "At a charge of +2, it has 4 As at 2.49 Å, where Al had 4 As at 2.45 Å. At a charge of +1, with one unpaired electron and 74% of the atoms' spin on one Ta, it has 4 As at 2.50 Å, where Al had 4 As at 2.45 Å. At a charge of 0, with two unpaired electrons and 70% of the atoms' spin on one Ta, it has 4 As at 2.52 Å, where Al had 4 As at 2.45 Å.", "The defect's own relaxation in DD-RSH-CAM gained 0.01 eV at +2, 0.00 eV at +1, 0.00 eV at 0, 0.01 eV at −1, 0.01 eV at −2, 0.03 eV at −3 and 0.03 eV at −4.", "At a charge of +1 the defect can capture an electron from the conduction-band bottom, which frees 1.18 eV. The atoms then move, by 1.3 amu^½ Å in mass-weighted distance, and give 0.11 eV to phonons, so the emission peaks at 1.08 eV. Of that relaxation, 0.03 eV is the correction for the cell's size, mostly for the ions' polarisation beyond it. The motion and its forces are only those within the cell. They relax too little within the cell for the phonons' energy to be told from noise, but by a classical estimate the band is 0.17 eV wide at half its height at 300 K. As it came, that energy is 31 meV, for a Huang–Rhys factor of 3.4, which is only for information. The two states' parabolas cross 2.7 eV up, which is the classical barrier to capture without light. Any error in DD-RSH-CAM's gap passes into these energies. This isn't the light of a transition within Ta's own d or f shells, which wasn't calculated. With so little relaxation the barrier can't be told from noise either. This hybrid's light, as it's calculated here, wasn't checked against measurement.", "Where Ta has a partly filled d or f shell, its levels are less sure, since its starting structures and spins come from semilocal functionals, and a hybrid too can misplace such a shell."]}, "run_times": ["HSE06 single point, with a search for lower states, in our DFT code, 2 runs (48 atoms): 100 to 438 s each on 8 vCPUs (AMD EPYC, Intel Xeon).", "HSE06 relaxation, with a search for lower states, in our DFT code, 9 runs (48 atoms): 65 to 1,530 s each on 8 vCPUs (AMD EPYC, Intel Xeon).", "HSE06 band edges of the host in our DFT code (4 atoms): 5 s on 16 vCPUs (AMD EPYC).", "HSE06 relaxation of the host's own cell in our DFT code (4 atoms): 9 s on 8 vCPUs (AMD EPYC).", "HSE06 band edges of the host in our DFT code (4 atoms): 15 s on 8 vCPUs (Intel Xeon).", "DD-RSH-CAM single point, with a search for lower states, in our DFT code, 2 runs (48 atoms): 183 to 455 s each on 8 vCPUs (AMD EPYC, Intel Xeon).", "DD-RSH-CAM relaxation, with a search for lower states, in our DFT code, 9 runs (48 atoms): 120 to 2,707 s each on 8 vCPUs (AMD EPYC, Intel Xeon).", "DD-RSH-CAM band edges of the host in our DFT code (4 atoms): 6 s on 16 vCPUs (AMD EPYC).", "DD-RSH-CAM relaxation of the host's own cell in our DFT code (4 atoms): 11 s on 8 vCPUs (AMD EPYC).", "DD-RSH-CAM band edges of the host in our DFT code (4 atoms): 22 s on 8 vCPUs (Intel Xeon).", "HSE06 single point of a reference in our DFT code, 2 runs (1 atoms): 11 to 13 s each on 8 vCPUs (AMD EPYC).", "r²SCAN single point, with a search for lower states, in our DFT code, 4 runs (48 atoms): 27 to 173 s each on 8 vCPUs (AMD EPYC, Intel Xeon).", "r²SCAN single point of a reference in our DFT code, 2 runs (1 atoms): 2 to 4 s each on 8 vCPUs (AMD EPYC).", "G₀W₀ of the host in our DFT code (4 atoms): 7 s on 16 vCPUs (AMD EPYC).", "G₀W₀ of a doped supercell in our DFT code (48 atoms): 59 s on 16 vCPUs (AMD EPYC)."]}